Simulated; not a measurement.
{"formula": "C10H14Cl4CoN4", "space_group": "C2/c", "property": "vacancy", "of": {"defect": "Co vacancy", "charge": 0}, "method": {"name": "r²SCAN+rVV10 supercell, relaxed in a fixed cell", "program": "dft", "known_error": "In 25 pure metals the vacancy's energy was 0.3 eV from the measured one on average and up to 1.1 eV off, and five vacancies other than O's in compounds with a gap were 0.2 to 1.1 eV too low; no alloy or metallic compound was checked, and of magnetic compounds only two oxides, whose O vacancies were 0.3 and 0.9 eV too high."}, "notes": ["It is in a ferromagnetic supercell of 198 atoms that repeats every 13.9 Å.", "Only the neutral defect was calculated, though in a crystal with a gap a charged one may cost less.", "The remaining notes are on the crystal's structure and ground state.", "Without a U, the gap in r²SCAN+rVV10 of a compound with moments on an open d shell can be several times too narrow.", "r²SCAN+rVV10 can choose the wrong magnetic order, or give one to a crystal that really has none."], "caution": "Some of these results are doubtful; see the notes after them.", "structure": {"cell": {"a": 7.995, "b": 14.2, "c": 13.261, "beta": 96.27}, "sites": [["Co", "4e", 0, 0.0417, 0.25], ["C", "8f", 0.0097, 0.2735, 0.4748], ["C", "8f", 0.0127, 0.3301, 0.3913], ["C", "8f", 0.0786, 0.4149, 0.1174], ["C", "8f", 0.085, 0.3009, 0.9465], ["C", "8f", 0.1673, 0.4404, 0.0395], ["N", "8f", 0.0991, 0.2487, 0.8647], ["N", "8f", 0.1679, 0.3844, 0.9568], ["H", "8f", 0.0372, 0.1862, 0.8572], ["H", "8f", 0.0787, 0.2077, 0.482], ["H", "8f", 0.0871, 0.3081, 0.332], ["H", "8f", 0.0808, 0.4606, 0.1827], ["H", "8f", 0.1612, 0.2736, 0.8073], ["H", "8f", 0.2338, 0.408, 0.9], ["H", "8f", 0.2402, 0.5044, 0.0379], ["Cl", "8f", 0.1031, 0.0504, 0.6323], ["Cl", "8f", 0.2227, 0.1331, 0.304]], "relaxed_in": "r²SCAN+rVV10", "starting_structure": "a measured one from the Crystallography Open Database"}, "values": {"formation_energy_with_its_atom_put_in_its_element_eV": 4.0, "the_same_with_no_atom_moved_eV": 4.31, "element_as": "ferromagnetic fcc Co (space group Fm-3m, lower in r²SCAN+rVV10 than its usual form)", "change_of_net_moment_muB": -3.0}, "ground_state": {"method": "r²SCAN+rVV10", "program": "dft", "energy_above_hull_meV_per_atom": 164, "magnetic_order": "ferromagnetic", "kind_of_order_is_decided_in_this_method": false}, "notes_on_the_results": {"notes": ["In the unrelaxed cell, electrons or holes crowd the bands, for which our own rough estimate has taken 0.55 eV off. Without such corrections, relaxing gains 0.58 eV.", "Relaxing moves the nearest atoms: 4 Cl by between 0.33 Å inwards and 0.39 Å outwards. The distances that shorten by 0.4 Å or more, to under 3.6 Å, are 1 Cl–Cl from 3.69 to 2.63 Å and 2 Cl–H from 3.33 to 2.80 Å.", "The crystal's gap in r²SCAN+rVV10 is 2.18 eV, and the vacancy leaves 1.0 empty states in it, about 0.7 eV above the valence band, and 15.0 empty states in it, about 1.8 eV above the valence band, and 1.0 holes in the valence band or near it. Electrons or holes crowd the band of so small a cell, and an estimate of that, 0.28 eV, has been taken off the energy. Even so, the vacancy's energy can lie 0.5 eV from a lone one's.", "Many real oxides, nitrides and halides trap a hole on one or two anions beside a cation's vacancy, and a functional without exact exchange tends to spread it. So such a vacancy's empty levels may lie much deeper in the gap, and nothing here shows that it is a shallow acceptor.", "One Cl lies 9.2 Å away, about as far as the supercell reaches, yet its bond to one H, which is 8.1 Å from the defect, goes from 2.47 to 2.58 Å. So the distortion may be that of the defect and its copies together, and a lone one's may differ. A learned potential (PET-OMat) gave DFT its first guess, and found no other low minimum by pushing the atoms around this vacancy. From the undistorted crystal, DFT reached the same energy. Four further starting structures for DFT had a new bond between two of the vacancy's anions. Those gave no clearly lower form. Also relaxed: the same site from a starting structure with bonded anions, 0.14 eV higher (its largest move is Cl's 0.59 Å and its shortest new contact is H–H at 2.44 Å); the same site from a starting structure with bonded anions, 0.14 eV higher (its largest move is H's 0.62 Å and its shortest new contact is Cl–H at 2.31 Å); the same site from a starting structure with bonded anions, 0.48 eV higher (its largest move is Cl's 1.54 Å and its shortest new contact is Cl–Cl at 2.00 Å).", "The crystal lies above a mixture that has elemental Co, so Co's chemical potential in it may be above the element's, which would raise the energy by as much.", "The remaining notes are on the crystal's structure and ground state.", "The magnetic order is undecided, since the lowest states are too close to rank with confidence."]}, "run_times": {"this_property": ["Choice of a supercell: 2 s on 16 vCPUs (AMD EPYC).", "The learned potential PET-OMat, relaxations of a supercell with a vacancy (197 atoms, 1 defect position): 6.7 min on 16 vCPUs (Intel Xeon).", "r²SCAN+rVV10 relaxation in a fixed cell, 7 runs (4 k-points, spin-polarised): from 1.7 min (198 atoms, 6 steps) to 4.2 min (197 atoms, 12 steps) on 16 vCPUs, summing to 20 min.", "r²SCAN+rVV10 single point, 11 runs (spin-polarised): from 24 s (66 atoms, 12 k-points) to 2.0 min (197 atoms, 8 k-points) on 16 vCPUs, summing to 9.7 min.", "Together these used 9.7 vCPU-hours.", "Its runs, timed or not, include those on the perfect crystal, but not any shared ones behind its element's energy."]}}